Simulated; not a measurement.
{"material": "amorphous Si₇₉P₁₅Al₆ oxide", "nominal_atomic_percent": {"Al": 1.97, "O": 67.16, "P": 4.93, "Si": 25.94}, "how_its_cells_were_made": "The learned potential PET-MAD-S 1.6 cooled 6 melts of about 99 atoms (starting temperature 4200 to 4500 K) at 93 to 99 K/ps, with its pressure corrected to DFT's, to 45% of their starting temperature, and then to 300 K in a few ps. VASP, in r²SCAN+rVV10 without spin, then relaxed each glass's atoms and volume at 0 K. Springs kept the hot anions from pairing. So fast a quench leaves more disorder than a real glass has, and the composition may really crystallise or unmix.", "cell": "Number 3 of 6. One cell's values scatter about the glass's.", "atoms_in_the_cell": {"Al": 2, "O": 65, "P": 4, "Si": 26}, "structure": {"method": "A learned potential's quench, last relaxed in r²SCAN+rVV10 by our DFT code.", "cubic_cell_side_angstrom": 11.093, "positions_angstrom": {"Al": [[4.8, 7.22, 3.84], [6.58, 0.95, 6.84]], "O": [[1.71, 6.57, 7.2], [3.14, 0.19, 8.75], [9.12, 9.56, 7.06], [5.39, 5.55, 1.28], [2.4, 10.68, 6.37], [7.05, 11.02, 5.46], [9.97, 2.29, 9.89], [4.58, 6.57, 7.71], [9.39, 0.98, 3.61], [0.49, 0.56, 10.94], [1.43, 2.7, 9.4], [2.64, 2.38, 2.19], [0.58, 0.43, 2.5], [4.26, 9.23, 7.6], [6.07, 1.54, 3.76], [5.32, 0.83, 9.79], [1.05, 7.28, 2.9], [10.1, 9.34, 9.47], [1.93, 1.99, 6.96], [0.31, 2.79, 3.41], [0.03, 0.2, 7.65], [7.35, 2.17, 10.13], [6.74, 3.9, 2.85], [0.53, 3.02, 0.75], [7.3, 0.42, 8.36], [4.11, 0.07, 2.0], [9.29, 5.58, 4.1], [0.61, 8.84, 7.52], [7.31, 10.77, 10.82], [7.28, 10.58, 3.02], [1.24, 5.42, 4.88], [4.77, 7.91, 5.42], [6.94, 6.1, 10.33], [8.79, 7.35, 8.38], [0.17, 6.97, 9.3], [8.45, 7.42, 5.7], [7.18, 2.5, 6.43], [6.23, 6.29, 3.72], [3.38, 6.28, 3.61], [2.64, 8.0, 0.87], [10.27, 5.99, 6.42], [5.16, 2.35, 1.41], [0.73, 4.19, 7.27], [7.93, 5.07, 6.19], [0.41, 0.77, 5.13], [8.41, 3.81, 8.37], [0.53, 9.31, 1.22], [9.3, 7.08, 10.94], [6.62, 8.34, 7.31], [5.89, 4.34, 7.7], [4.57, 5.04, 9.88], [4.87, 0.66, 6.87], [3.26, 1.22, 11.01], [7.72, 1.71, 1.75], [3.95, 9.92, 10.65], [1.6, 4.8, 2.36], [4.97, 10.47, 4.23], [4.79, 7.52, 10.6], [9.46, 10.81, 1.31], [2.5, 9.48, 3.09], [8.79, 4.37, 10.89], [7.93, 5.95, 1.69], [2.51, 8.1, 9.31], [3.26, 4.09, 7.91], [4.87, 8.51, 2.61]], "P": [[3.93, 0.22, 10.05], [9.0, 5.96, 5.47], [6.96, 0.68, 9.82], [6.35, 0.05, 4.14]], "Si": [[9.84, 7.71, 9.57], [8.64, 3.18, 9.82], [8.5, 0.44, 2.36], [7.34, 3.9, 7.15], [3.77, 1.54, 1.47], [8.21, 8.2, 7.12], [0.74, 5.54, 6.39], [10.98, 1.26, 3.71], [3.75, 10.71, 7.25], [6.59, 5.47, 2.44], [8.27, 5.88, 0.14], [5.41, 6.04, 10.84], [1.66, 8.5, 2.06], [10.48, 9.83, 7.93], [6.43, 2.43, 2.4], [5.07, 7.95, 6.96], [0.36, 2.15, 10.5], [4.08, 9.84, 2.94], [1.25, 3.27, 2.18], [1.85, 5.96, 3.47], [11.08, 10.82, 1.16], [1.17, 0.64, 6.54], [4.56, 5.03, 8.25], [1.87, 3.27, 7.94], [3.43, 8.32, 10.61], [1.3, 7.62, 8.34]]}}, "density": {"method": "The volume that VASP's r²SCAN+rVV10 gave after the learned potential's quench.", "known_error": "It was 4% from the measured density (root mean square) in 45 oxide glasses and dense films.", "g_per_cm3": 2.37}, "thermal_conductivity": {"method": "Calculated by the harmonic theory of Allen and Feldman, in r²SCAN+rVV10 without spin, by our plane-wave PAW DFT code. That relaxed the cell's atoms again at its volume, to 0.003 eV/Å, and found its force constants by perturbation theory, at 500 eV and Γ. They were interpolated to 4×4×4 wavevectors, with the long-ranged forces of the Born charges. A mode's diffusivity sums its couplings to the others by the heat flux, and we gave that sum's delta function a Gaussian's standard deviation of 1.6 meV, which is four spacings of the lower half of the modes. The modes have Bose–Einstein statistics, and the structure is frozen at every temperature. Anharmonicity, the long free paths of sound waves, any electrons' heat and a film's interfaces are left out.", "known_error": "It usually reads low, and it failed its check on films. For about 55 bulk oxide glasses at room temperature, it gave a median 0.8 of the measured value, and 0.65 to 1.1 for eight in ten. About a quarter of those were measured as diffusivities, which we multiplied by our own heat capacities. For 19 oxide and nitride films the median was 0.8 too, but that range was 0.5 to 1.6, and it predicted the changes between one laboratory's films no better than assuming none. In–Zn and In–Ga–Zn oxides read 0.45 to 0.75, and no oxide of Hf or Zr could be checked. Other temperatures are nearly unchecked, and the cold values can be much lower still, as Si₃N₄'s was at 100 K.", "at_300_k_w_per_m_k": 0.96, "along_x_y_and_z_at_300_k_w_per_m_k": [1.09, 0.991, 0.801], "by_temperature_w_per_m_k": {"100 K": 0.476, "150 K": 0.663, "200 K": 0.793, "250 K": 0.888, "300 K": 0.96, "400 K": 1.06, "500 K": 1.12, "600 K": 1.16}}, "dielectric_response": {"method": "Perturbation theory in r²SCAN+rVV10 by our DFT code, on a shifted 2×2×2 mesh, with the ions' part from the harmonic modes at Γ. One soft mode can dominate that part in a cell.", "known_error": "These weren't themselves checked against measurements. In 356 oxide cells both constants were a median 2% above those of a method in VASP, whose static constant erred by about 25% against measured oxides. That one was 1.6 to 1.8 times too high for five of nine films with much La or Zr, and only 0.4 to 0.6 of the four highest measured constants, those of Nb₂O₅, SrTa₂O₆, LaLuO₃ and a bismuth borate.", "electronic_dielectric_constant": 2.23, "static_dielectric_constant": 4.01, "mean_born_charges_e": {"Al": 2.69, "O": -1.59, "P": 3.46, "Si": 3.25}}, "run_times": ["r²SCAN+rVV10 relaxation, perturbation theory with a field and Allen–Feldman sums in our DFT code (97 atoms): 364 s on 16 vCPUs (AMD EPYC)."]}